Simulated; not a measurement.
{"material": "Cd(0001) on Ti-ended Ti₂AlC(0001) (211 MAX structure)", "family": "metal films on conducting carbides and nitrides", "design": {"metal": "Cd(0001)", "substrate": "Ti2AlC(0001):Ti"}, "interface": "Cd(0001) on Ti-ended Ti₂AlC(0001) (211 MAX structure)", "metal_structure": "hcp", "model": "A clean film on a clean face, at 0 K. It is strained to a common cell with at least six of its atoms to a layer, and never to a smaller one or a multiple of that, even where the two lattices match, so it usually meets the face at many different sites. The work of adhesion is the work to part them, or twice the metal's surface energy if that is less. The contact angle follows from it by the Young–Dupré equation.", "method": "r²SCAN+rVV10 with PAW at 450 eV, in the DFT code. The learned potential PET-MAD searched for the face's reconstruction and the film's placing, and DFT relaxed the lowest that it found, with the ceramic's lower half held and the film's outer layers rigid. There is no dipole correction. Each material's crystal and surface energy, and an insulator's band edges, were calculated once beforehand, and aren't among this design's timed runs.", "check_against_measurements": {"summary": "The work of adhesion was compared with published wetting, mostly read at second hand (Samsonov 1980, Xiao 1996, Nicholas 1998, Frage 2002, and others). Nearly all is of liquid drops, whose works were divided by 0.78, the median ratio of the liquids' measured tensions to the calculated surface energies. Only six pairs on these crystals were scored, too few for a verdict. Changes between Ag, Cu, Co and Ni on TiN were 0.89 J/m² off, against 1.68 for predicting none. The one change of substrate was 2.7 J/m² off, against a single doubtful angle for Co on ZrN, so the least change is supported only for a change of metal. On TiN and TiC, Ag, Cu, Co and Sn came out 0.5 to 1.2 J/m² too high. Pairs that reacted in the laboratory or were disputed were left out, though some are allowed here, such as Co on TiC. The angle was not scored, and the height is unchecked. Those six are all on the rock salt structure. Two that were found later, Cu on Mo₂C and Ag on Ti₂SnC, were missed by 0.1 and 0.2 J/m². The second was calculated to wet fully, so its value is just twice silver's surface energy. The other structures are unchecked, as are films of Sb, Bi and compounds.", "properties": {"work of adhesion": {"bar": "missed, with an error in a change of 1.30 J/m² where at most 0.45 was allowed, on 4 independent changes where 8 were needed", "least_change_taken_as_resolved": "1.5 J/m²"}}}, "warnings": ["This face's ending names its highest atoms, or an ionic crystal's highest cation, which needn't make up its whole outer plane."], "caution": "Some of these results are doubtful; see the notes after them.", "work_of_adhesion_J_per_m2": 0.92, "work_to_part_J_per_m2": 3.07, "work_to_part_before_sides_relax_J_per_m2": 3.24, "work_to_part_by_PET_MAD_J_per_m2": 2.84, "given_back_as_sides_relax_J_per_m2": {"film": 0.17, "ceramic": 0.0}, "contact_angle_degrees": 0, "metal_surface_energy_J_per_m2": 0.46, "ceramic_surface_energy_mean_of_both_faces_J_per_m2": 2.33, "first_layer_above_highest_ceramic_atom_angstrom": 2.43, "first_layer_to_nearest_ceramic_atom": {"Cd–Al": {"least_angstrom": 7.13, "mean_angstrom": 7.19, "film_atoms": 7, "film_atoms_near_the_least": 7, "near_means_within_angstrom": 0.35}, "Cd–Ti": {"least_angstrom": 2.94, "mean_angstrom": 2.98, "film_atoms": 7, "film_atoms_near_the_least": 7, "near_means_within_angstrom": 0.35}, "Cd–C": {"least_angstrom": 3.9, "mean_angstrom": 3.94, "film_atoms": 7, "film_atoms_near_the_least": 7, "near_means_within_angstrom": 0.35}}, "in_the_top_angstrom_of_a_cell_of_the_bare_face": "1 Ti", "area_angstrom2": 56.4, "film_principal_strains": [0.0271, 0.0271], "angle_as_laid_between_film_shortest_in_plane_bond_and_face_shortest_repeat_degrees": 21.8, "k_mesh": [4, 4, 1], "crystals": ["Ti₂AlC is indexed in P63/mmc, with a = 3.049 Å, c = 13.687 Å, as DFT relaxed it. It started from the Materials Project's entry mp-12990, which PET-MAD relaxed first."], "structure_relaxed_by_PET_MAD": {"cell_angstrom": [[1.525, -7.923, 0.0], [7.624, -2.641, 0.0], [0.0, 0.0, 32.911]], "elements": ["Al", "Al", "Al", "Al", "Al", "Al", "Al", "Ti", "Ti", "Ti", "Ti", "Ti", "Ti", "Ti", "C", "C", "C", "C", "C", "C", "C", "Ti", "Ti", "Ti", "Ti", "Ti", "Ti", "Ti", "Al", "Al", "Al", "Al", "Al", "Al", "Al", "Ti", "Ti", "Ti", "Ti", "Ti", "Ti", "Ti", "C", "C", "C", "C", "C", "C", "C", "Ti", "Ti", "Ti", "Ti", "Ti", "Ti", "Ti", "Cd", "Cd", "Cd", "Cd", "Cd", "Cd", "Cd", "Cd", "Cd", "Cd", "Cd", "Cd", "Cd", "Cd", "Cd", "Cd", "Cd", "Cd", "Cd", "Cd", "Cd", "Cd", "Cd", "Cd", "Cd", "Cd", "Cd", "Cd"], "positions_angstrom": [[4.574, -6.162, 5.5], [1.524, -6.162, 5.5], [3.049, -3.521, 5.5], [7.623, -6.162, 5.5], [1.524, -0.88, 5.5], [6.098, -3.521, 5.5], [6.098, -8.803, 5.5], [6.098, -7.042, 7.73], [3.049, -7.042, 7.73], [4.574, -4.402, 7.73], [1.524, -4.402, 7.73], [3.049, -1.761, 7.73], [7.623, -4.402, 7.73], [7.623, -9.683, 7.73], [7.623, -7.923, 8.892], [4.574, -7.923, 8.892], [6.098, -5.282, 8.892], [3.049, -5.282, 8.892], [4.574, -2.641, 8.892], [1.524, -2.641, 8.892], [7.623, -2.641, 8.892], [4.574, -6.162, 10.03], [1.525, -6.162, 10.03], [3.049, -3.521, 10.03], [7.624, -6.162, 10.03], [1.525, -0.88, 10.03], [6.099, -3.521, 10.03], [6.099, -8.803, 10.03], [6.097, -7.039, 12.307], [3.048, -7.04, 12.307], [4.572, -4.399, 12.307], [1.523, -4.399, 12.308], [3.048, -1.758, 12.307], [7.622, -4.399, 12.307], [7.622, -9.68, 12.307], [4.573, -6.162, 14.58], [1.524, -6.163, 14.58], [3.049, -3.522, 14.58], [7.624, -6.162, 14.58], [1.526, -0.882, 14.579], [6.098, -3.522, 14.579], [6.099, -8.802, 14.579], [7.623, -7.921, 15.734], [4.575, -7.923, 15.734], [6.098, -5.281, 15.733], [3.047, -5.285, 15.734], [4.575, -2.642, 15.732], [1.526, -2.643, 15.735], [9.148, -10.566, 15.732], [6.095, -7.036, 16.864], [3.049, -7.048, 16.863], [4.567, -4.402, 16.859], [1.523, -4.402, 16.863], [3.053, -1.758, 16.862], [7.623, -4.403, 16.86], [7.624, -9.681, 16.857], [7.662, -16.692, 19.29], [9.194, -8.833, 19.288], [9.134, -14.109, 19.303], [10.671, -11.473, 19.304], [12.194, -14.034, 19.3], [7.604, -11.452, 19.251], [13.695, -16.721, 19.31], [5.385, -9.567, 21.979], [7.878, -11.375, 22.112], [7.446, -14.435, 21.922], [10.26, -13.253, 21.921], [9.728, -16.276, 21.978], [12.684, -15.197, 21.952], [10.652, -10.173, 21.939], [8.057, -16.036, 24.625], [8.928, -10.0, 24.625], [8.492, -13.018, 24.625], [11.324, -11.886, 24.625], [10.888, -14.904, 24.625], [6.096, -11.132, 24.625], [13.284, -16.791, 24.625], [5.443, -9.497, 27.41], [7.839, -11.383, 27.41], [7.403, -14.401, 27.41], [10.235, -13.269, 27.41], [9.799, -16.288, 27.41], [12.631, -15.156, 27.41], [10.671, -10.251, 27.41]]}, "structure_relaxed_by_DFT": {"cell_angstrom": [[1.525, -7.923, 0.0], [7.624, -2.641, 0.0], [0.0, 0.0, 32.911]], "elements": ["Al", "Al", "Al", "Al", "Al", "Al", "Al", "Ti", "Ti", "Ti", "Ti", "Ti", "Ti", "Ti", "C", "C", "C", "C", "C", "C", "C", "Ti", "Ti", "Ti", "Ti", "Ti", "Ti", "Ti", "Al", "Al", "Al", "Al", "Al", "Al", "Al", "Ti", "Ti", "Ti", "Ti", "Ti", "Ti", "Ti", "C", "C", "C", "C", "C", "C", "C", "Ti", "Ti", "Ti", "Ti", "Ti", "Ti", "Ti", "Cd", "Cd", "Cd", "Cd", "Cd", "Cd", "Cd", "Cd", "Cd", "Cd", "Cd", "Cd", "Cd", "Cd", "Cd", "Cd", "Cd", "Cd", "Cd", "Cd", "Cd", "Cd", "Cd", "Cd", "Cd", "Cd", "Cd", "Cd"], "positions_angstrom": [[4.574, -6.162, 5.5], [1.524, -6.162, 5.5], [3.049, -3.521, 5.5], [7.623, -6.162, 5.5], [1.524, -0.88, 5.5], [6.098, -3.521, 5.5], [6.098, -8.803, 5.5], [6.098, -7.042, 7.73], [3.049, -7.042, 7.73], [4.574, -4.402, 7.73], [1.524, -4.402, 7.73], [3.049, -1.761, 7.73], [7.623, -4.402, 7.73], [7.623, -9.683, 7.73], [7.623, -7.923, 8.892], [4.574, -7.923, 8.892], [6.098, -5.282, 8.892], [3.049, -5.282, 8.892], [4.574, -2.641, 8.892], [1.524, -2.641, 8.892], [7.623, -2.641, 8.892], [4.574, -6.162, 10.03], [1.525, -6.162, 10.03], [3.049, -3.521, 10.03], [7.624, -6.162, 10.03], [1.525, -0.88, 10.03], [6.099, -3.521, 10.03], [6.099, -8.803, 10.03], [6.098, -7.041, 12.315], [3.047, -7.042, 12.315], [4.571, -4.4, 12.314], [1.523, -4.399, 12.315], [3.048, -1.761, 12.315], [7.622, -4.402, 12.314], [7.621, -9.682, 12.314], [4.569, -6.162, 14.586], [1.522, -6.161, 14.587], [3.045, -3.521, 14.587], [7.622, -6.161, 14.587], [1.524, -0.883, 14.586], [6.095, -3.521, 14.586], [6.098, -8.8, 14.586], [7.62, -7.919, 15.751], [4.573, -7.922, 15.749], [6.094, -5.279, 15.748], [3.043, -5.285, 15.751], [4.573, -2.64, 15.746], [1.525, -2.641, 15.753], [9.146, -10.565, 15.746], [6.092, -7.032, 16.868], [3.047, -7.052, 16.867], [4.56, -4.403, 16.863], [1.52, -4.402, 16.871], [3.057, -1.759, 16.867], [7.623, -4.404, 16.862], [7.623, -9.679, 16.86], [7.668, -16.674, 19.296], [9.198, -8.855, 19.296], [9.116, -14.106, 19.311], [10.667, -11.484, 19.305], [12.192, -14.022, 19.311], [7.584, -11.452, 19.236], [13.678, -16.719, 19.326], [5.384, -9.571, 21.958], [7.893, -11.372, 22.061], [7.448, -14.443, 21.914], [10.265, -13.25, 21.908], [9.729, -16.279, 21.961], [12.698, -15.192, 21.934], [10.664, -10.163, 21.911], [8.06, -16.036, 24.517], [8.931, -10.0, 24.517], [8.495, -13.018, 24.517], [11.327, -11.886, 24.517], [10.891, -14.904, 24.517], [6.099, -11.132, 24.517], [13.287, -16.791, 24.517], [5.446, -9.497, 27.302], [7.842, -11.383, 27.302], [7.406, -14.401, 27.302], [10.238, -13.27, 27.302], [9.802, -16.288, 27.302], [12.634, -15.156, 27.302], [10.673, -10.251, 27.302]]}, "work_of_adhesion_is_capped": "The calculated work to part is larger than the metal's own work of cohesion, so the work of adhesion is the latter. The work to part is the interface's, and a margin of under about 0.1 J/m² doesn't settle which would break first.", "notes_on_the_results": {"known_limit": "The work to part is the strained film's, while the metal's surface energy is the unstrained one. The contact angle, the cap on the work of adhesion and any interface energy therefore mix the two, and may be biased where the strain changes the film's area by over 5%, as it does in this cell. The size of that bias wasn't calculated. ", "warnings": ["The first layer's atoms have moved sideways against one another by 1.0 Å in rms, so that layer has turned or rearranged under the rest of the film, and the results are for that structure. In PET-MAD this placing takes 2.84 J/m² to part, against a median of 2.83 for all 16.", "Relaxed from where they part, the two sides would give 3.19 J/m². The work to part is less, since a side lies lower when it's relaxed as it was first made."]}, "run_times": ["search of a film's placings with PET-MAD (84 atoms): 49 s on 16 vCPUs (AMD EPYC).", "r²SCAN+rVV10 relaxation of a slab, 5 runs (28 to 84 atoms): 35 to 251 s each on 16 vCPUs (AMD EPYC, Intel Xeon)."]}